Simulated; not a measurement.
{"formula": "Y5ScAl4", "space_group": "P4/mmm", "property": "magnetic ground state among collinear orders", "method": {"name": "r²SCAN", "program": "dft", "known_error": "On metals with no moment on V to Ni or in an f shell in our tests, it told rightly whether a magnet has a net moment or is an antiferromagnet in 4 of 7, gave moments to 7 of 18 that have no magnetic order, and made weak magnets' moments several times too large. Its competing phases and elements may have used any of our builds. Put on one zero, their energies agreed within 0.13 meV per atom in nine of ten, but about one magnetic run in fifty ended in another state."}, "notes": ["The moments are spins alone, and a site's is that within a sphere whose radius is about 0.4 of its atom's shortest bond.", "A label such as Y3 counts that element's sites, in the structure's order.", "The polarisation is averaged over about 0.1 eV.", "r²SCAN can give a metal moments that are too large, or that the real one lacks, and can choose the wrong order."], "caution": "Some of these results are doubtful; see the notes after them.", "structure": {"cell": {"a": 3.611, "c": 18.934}, "sites": [["Y", "1a", 0, 0, 0], ["Y", "2g", 0, 0, 0.1897], ["Y", "2g", 0, 0, 0.3798], ["Sc", "1d", 0.5, 0.5, 0.5], ["Al", "2h", 0.5, 0.5, 0.0949], ["Al", "2h", 0.5, 0.5, 0.2858]], "relaxed_in": "r²SCAN", "starting_structure": "a calculated one from the Alexandria database"}, "values": {"magnetic_order": "ferromagnetic", "kind_of_order_is_decided_in_this_method": false, "net_moment_μB_per_formula_unit": 2.15, "magnetisation_T": 0.1, "site_moments_μB": {"Y3": 0.22, "Sc": 0.85}, "spin_polarisation_at_fermi_level_percent": 32, "list_of_orders": [{"order": "parallel spins", "energy_meV_per_magnetic_atom": 0}, {"order": "spins opposed in none of the Sc–Sc pairs at 3.61 Å and all at 18.93 Å", "energy_meV_per_magnetic_atom": 4.0}, {"order": "spins opposed in 1/4 of the Sc–Sc pairs at 3.61 Å and none at 18.93 Å (0.7 μB on Sc)", "energy_meV_per_magnetic_atom": 54}, {"order": "no moments", "energy_meV_per_magnetic_atom": 113}]}, "ground_state": {"method": "r²SCAN", "program": "dft", "energy_above_hull_meV_per_atom": 58}, "notes_on_the_results": {"notes": ["By their coarse meshes of k-points, the list's energies can be several meV off.", "The magnetic order is undecided, since the lowest states are too close to rank with confidence. One of them has opposed spins and no net moment, and the values are for another.", "This is the lowest state found from eight collinear starts. The list's distances and energies, per Sc, are from rougher runs with fewer k-points, on the structure relaxed from parallel spins. With the full k-points, and relaxed only where that promised a gain, the best other state lies 0.6 meV per Sc higher. The list leaves out further states, from +113 up."]}}